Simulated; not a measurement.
{"series": "Ions by the loss of SiH3 from Rh(SiH3)(CO)ₙ, in the gas", "what_changes": "the number of CO ligands, n", "about": "These values are gathered from the members' own records, and the series may have further members that aren't given here. A pair of members is compared in the methods that have both. The methods disagree on it if two put it in opposite orders, each by more than any stated margin, and it's otherwise too close to tell if one is within that margin. Signs are counted likewise. A percentage is null where the mean size is within the margin. Agreement between methods doesn't show that they're right.", "quantities": [{"quantity": "the threshold at 0 K of dissociative attachment, with the electron on what is lost, in eV", "methods_and_checks": ["A threshold is the least energy that an electron has to bring for the parts at rest, with no barrier or resonance calculated, and a negative one means that the step gives out energy. Single points in PySCF, in a triple-zeta basis with diffuse functions (quadruple zeta for CCSD(T)), on ωB97X-D3(BJ) structures, with a shared spin–orbit shift and, unless the value is vertical, zero-point energy. A member may never have been made. Each ion has the lowest form that any start reached. Other isomers weren't searched for, and may lie lower. Thresholds of attachment aren't checked against measurements."], "members": [{"member": "e⁻ + Rh(SiH3) → Rh + SiH3⁻", "note": "The doublet of Rh lies too close to its quartet to be sure of its spin. One determinant may give only part of the spin–orbit lowering of the free Rh, so thresholds that produce it may be too high.", "ωB97M-V": 1.47, "PBE0-D3(BJ)": 1.47, "r²SCAN-D4": 1.59, "B2GP-PLYP-D3(BJ)": 1.59, "CCSD(T)": 1.47}, {"member": "e⁻ + Rh(SiH3)(CO) → Rh(CO) + SiH3⁻", "note": "ωB97M-V is 0.35 eV from CCSD(T) for this value, so the main value is unsure.", "ωB97M-V": 1.25, "PBE0-D3(BJ)": 1.5, "r²SCAN-D4": 1.7, "B2GP-PLYP-D3(BJ)": 1.82, "CCSD(T)": 1.61}, {"member": "e⁻ + Rh(SiH3)(CO)2 → Rh(CO)2 + SiH3⁻", "ωB97M-V": 1.47, "PBE0-D3(BJ)": 1.47, "r²SCAN-D4": 1.5, "B2GP-PLYP-D3(BJ)": 1.79, "CCSD(T)": 1.63}, {"member": "e⁻ + Rh(SiH3)(CO)3 → Rh(CO)3 + SiH3⁻", "ωB97M-V": 1.47, "PBE0-D3(BJ)": 1.47, "r²SCAN-D4": 1.43, "B2GP-PLYP-D3(BJ)": 1.71, "CCSD(T)": 1.55}, {"member": "e⁻ + Rh(SiH3)(CO)4 → Rh(CO)4 + SiH3⁻", "ωB97M-V": 1.3, "PBE0-D3(BJ)": 1.27, "r²SCAN-D4": 1.27, "B2GP-PLYP-D3(BJ)": 1.7}], "agreement": {"margin": 0.05, "all methods": {"on_each_member's_sign": {"agree": 5, "disagree": 0}, "on_each_pair's_order": {"agree": 1, "disagree": 6, "too_close_to_tell": 3}}, "PBE0-D3(BJ) against ωB97M-V": {"on_each_member's_sign": {"agree": 5, "disagree": 0}, "on_each_pair's_order": {"agree": 3, "disagree": 0, "too_close_to_tell": 7}, "mean_difference": 0.044, "mean_absolute_difference_as_percent_of_the_mean_size": 4.0, "mean_absolute_difference_in_changes_between_members_as_percent_of_their_mean_size": 91.8}, "r²SCAN-D4 against ωB97M-V": {"on_each_member's_sign": {"agree": 5, "disagree": 0}, "on_each_pair's_order": {"agree": 3, "disagree": 3, "too_close_to_tell": 4}, "mean_difference": 0.106, "mean_absolute_difference_as_percent_of_the_mean_size": 9.6, "mean_absolute_difference_in_changes_between_members_as_percent_of_their_mean_size": 185.2}, "B2GP-PLYP-D3(BJ) against ωB97M-V": {"on_each_member's_sign": {"agree": 5, "disagree": 0}, "on_each_pair's_order": {"agree": 1, "disagree": 3, "too_close_to_tell": 6}, "mean_difference": 0.33, "mean_absolute_difference_as_percent_of_the_mean_size": 23.7, "mean_absolute_difference_in_changes_between_members_as_percent_of_their_mean_size": 173.8}, "CCSD(T) against ωB97M-V": {"on_each_member's_sign": {"agree": 4, "disagree": 0}, "on_each_pair's_order": {"agree": 0, "disagree": 2, "too_close_to_tell": 4}, "mean_difference": 0.15, "mean_absolute_difference_as_percent_of_the_mean_size": 10.6, "mean_absolute_difference_in_changes_between_members_as_percent_of_their_mean_size": 175.8}}}, {"quantity": "the threshold at 0 K of dissociative ionisation, in eV", "methods_and_checks": ["A threshold is the least energy that an electron has to bring for the parts at rest, with no barrier or resonance calculated, and a negative one means that the step gives out energy. Single points in PySCF, in a triple-zeta basis with diffuse functions (quadruple zeta for CCSD(T)), on ωB97X-D3(BJ) structures, with a shared spin–orbit shift and, unless the value is vertical, zero-point energy. A member may never have been made. Each ion has the lowest form that any start reached. Other isomers weren't searched for, and may lie lower. The check that follows covers only the members that are marked as within it. On 16 measured thresholds of dissociative ionisation (of halomethanes, three hydrides and three carbonyls), ωB97M-V is off by a mean of 0.25 eV (2.1%), which passes the limit of 3% that was set beforehand, as do its trends."], "members": [{"member": "e⁻ + Rh(SiH3) → Rh⁺ + SiH3 + 2 e⁻", "note": "One determinant may give only part of the spin–orbit lowering of the free Rh⁺, so thresholds that produce it may be too high.", "ωB97M-V": 10.02, "PBE0-D3(BJ)": 10.31, "r²SCAN-D4": 10.57, "B2GP-PLYP-D3(BJ)": 10.23, "CCSD(T)": 10.28}, {"member": "e⁻ + Rh(SiH3)(CO) → Rh(CO)⁺ + SiH3 + 2 e⁻", "note": "ωB97M-V is 0.46 eV from CCSD(T) for this value, so the main value is unsure. CCSD(T) is unsure, since its triples move it by 0.78 eV for this value.", "ωB97M-V": 10.38, "PBE0-D3(BJ)": 10.61, "r²SCAN-D4": 10.92, "B2GP-PLYP-D3(BJ)": 11.03, "CCSD(T)": 10.84}, {"member": "e⁻ + Rh(SiH3)(CO)2 → Rh(CO)2⁺ + SiH3 + 2 e⁻", "note": "The methods disagree on the spin of Rh(CO)2⁺: the triplet is lower in ωB97M-V, by up to 0.08 eV. The relaxed Rh(CO)2⁺ is taken as the singlet in every method.", "ωB97M-V": 10.57, "PBE0-D3(BJ)": 10.64, "r²SCAN-D4": 10.78, "B2GP-PLYP-D3(BJ)": 11.02, "CCSD(T)": 10.79}, {"member": "e⁻ + Rh(SiH3)(CO)3 → Rh(CO)3⁺ + SiH3 + 2 e⁻", "ωB97M-V": 10.19, "PBE0-D3(BJ)": 10.3, "r²SCAN-D4": 10.43, "B2GP-PLYP-D3(BJ)": 10.57, "CCSD(T)": 10.33}, {"member": "e⁻ + Rh(SiH3)(CO)4 → Rh(CO)4⁺ + SiH3 + 2 e⁻", "ωB97M-V": 9.16, "PBE0-D3(BJ)": 9.29, "r²SCAN-D4": 9.52, "B2GP-PLYP-D3(BJ)": 9.7}], "agreement": {"margin": 0.05, "all methods": {"on_each_member's_sign": {"agree": 5, "disagree": 0}, "on_each_pair's_order": {"agree": 8, "disagree": 2}}, "PBE0-D3(BJ) against ωB97M-V": {"on_each_member's_sign": {"agree": 5, "disagree": 0}, "on_each_pair's_order": {"agree": 8, "disagree": 0, "too_close_to_tell": 2}, "mean_difference": 0.166, "mean_absolute_difference_as_percent_of_the_mean_size": 1.6, "mean_absolute_difference_in_changes_between_members_as_percent_of_their_mean_size": 17.6}, "r²SCAN-D4 against ωB97M-V": {"on_each_member's_sign": {"agree": 5, "disagree": 0}, "on_each_pair's_order": {"agree": 8, "disagree": 2}, "mean_difference": 0.38, "mean_absolute_difference_as_percent_of_the_mean_size": 3.8, "mean_absolute_difference_in_changes_between_members_as_percent_of_their_mean_size": 30.8}, "B2GP-PLYP-D3(BJ) against ωB97M-V": {"on_each_member's_sign": {"agree": 5, "disagree": 0}, "on_each_pair's_order": {"agree": 9, "disagree": 0, "too_close_to_tell": 1}, "mean_difference": 0.446, "mean_absolute_difference_as_percent_of_the_mean_size": 4.4, "mean_absolute_difference_in_changes_between_members_as_percent_of_their_mean_size": 32.7}, "CCSD(T) against ωB97M-V": {"on_each_member's_sign": {"agree": 4, "disagree": 0}, "on_each_pair's_order": {"agree": 4, "disagree": 0, "too_close_to_tell": 2}, "mean_difference": 0.27, "mean_absolute_difference_as_percent_of_the_mean_size": 2.6, "mean_absolute_difference_in_changes_between_members_as_percent_of_their_mean_size": 54.3}}}, {"quantity": "the threshold at 0 K of dissociative attachment, with the electron on what remains, in eV", "methods_and_checks": ["A threshold is the least energy that an electron has to bring for the parts at rest, with no barrier or resonance calculated, and a negative one means that the step gives out energy. Single points in PySCF, in a triple-zeta basis with diffuse functions (quadruple zeta for CCSD(T)), on ωB97X-D3(BJ) structures, with a shared spin–orbit shift and, unless the value is vertical, zero-point energy. A member may never have been made. Each ion has the lowest form that any start reached. Other isomers weren't searched for, and may lie lower. Thresholds of attachment aren't checked against measurements."], "members": [{"member": "e⁻ + Rh(SiH3) → Rh⁻ + SiH3", "note": "One determinant may give only part of the spin–orbit lowering of the free Rh⁻, so thresholds that produce it may be too high.", "ωB97M-V": 1.91, "PBE0-D3(BJ)": 1.88, "r²SCAN-D4": 1.85, "B2GP-PLYP-D3(BJ)": 1.86, "CCSD(T)": 1.71}, {"member": "e⁻ + Rh(SiH3)(CO) → Rh(CO)⁻ + SiH3", "ωB97M-V": 1.85, "PBE0-D3(BJ)": 1.64, "r²SCAN-D4": 1.56, "B2GP-PLYP-D3(BJ)": 1.48, "CCSD(T)": 1.52}, {"member": "e⁻ + Rh(SiH3)(CO)2 → Rh(CO)2⁻ + SiH3", "ωB97M-V": 1.1, "PBE0-D3(BJ)": 0.77, "r²SCAN-D4": 0.55, "B2GP-PLYP-D3(BJ)": 0.51, "CCSD(T)": 0.78}, {"member": "e⁻ + Rh(SiH3)(CO)3 → Rh(CO)3⁻ + SiH3", "ωB97M-V": 0.76, "PBE0-D3(BJ)": 0.47, "r²SCAN-D4": 0.18, "B2GP-PLYP-D3(BJ)": 0.26, "CCSD(T)": 0.54}, {"member": "e⁻ + Rh(SiH3)(CO)4 → Rh(CO)4⁻ + SiH3", "note": "ωB97M-V lies 0.31 eV outside the other functionals' range for this value, so the main value is unsure. In smaller compounds of transition metals where it did so, CCSD(T) usually lay towards the others.", "ωB97M-V": 0.19, "PBE0-D3(BJ)": -0.11, "r²SCAN-D4": -0.37, "B2GP-PLYP-D3(BJ)": -0.25}], "agreement": {"margin": 0.05, "all methods": {"on_each_member's_sign": {"agree": 4, "disagree": 1}, "on_each_pair's_order": {"agree": 10, "disagree": 0}}, "PBE0-D3(BJ) against ωB97M-V": {"on_each_member's_sign": {"agree": 4, "disagree": 1}, "on_each_pair's_order": {"agree": 10, "disagree": 0}, "mean_difference": -0.232, "mean_absolute_difference_as_percent_of_the_mean_size": 20.0, "mean_absolute_difference_in_changes_between_members_as_percent_of_their_mean_size": 15.2}, "r²SCAN-D4 against ωB97M-V": {"on_each_member's_sign": {"agree": 4, "disagree": 1}, "on_each_pair's_order": {"agree": 10, "disagree": 0}, "mean_difference": -0.408, "mean_absolute_difference_as_percent_of_the_mean_size": 35.1, "mean_absolute_difference_in_changes_between_members_as_percent_of_their_mean_size": 28.9}, "B2GP-PLYP-D3(BJ) against ωB97M-V": {"on_each_member's_sign": {"agree": 4, "disagree": 1}, "on_each_pair's_order": {"agree": 10, "disagree": 0}, "mean_difference": -0.39, "mean_absolute_difference_as_percent_of_the_mean_size": 33.6, "mean_absolute_difference_in_changes_between_members_as_percent_of_their_mean_size": 26.7}, "CCSD(T) against ωB97M-V": {"on_each_member's_sign": {"agree": 4, "disagree": 0}, "on_each_pair's_order": {"agree": 6, "disagree": 0}, "mean_difference": -0.268, "mean_absolute_difference_as_percent_of_the_mean_size": 19.0, "mean_absolute_difference_in_changes_between_members_as_percent_of_their_mean_size": 11.7}}}]}